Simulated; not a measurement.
{"formula": "Sr2PuVO6", "space_group": "P2_1/c", "property": "electric field gradients and quadrupole couplings", "method": {"name": "r²SCAN+U (U = 1 eV on Pu and 1 eV on V)", "program": "dft", "known_error": "In our tests on 74 crystals, none a known magnet or with a U, 83 quadrupole couplings lay typically 10% from the measured ones, but small ones can be far off, and in four salts with nearly degenerate d orbitals Fe's Mössbauer splittings were mostly 1.6 to 3 times too large."}, "notes": ["The gradients are for atoms at rest. Vzz is the tensor's principal value of largest size. A coupling is the size of eQVzz/h, for the isotope's tabulated quadrupole moment Q (Stone, IAEA, INDC(NDS)-0833, 2021). A site's number counts its element's sites in the structure's order.", "Spin–orbit coupling is left out, which can move the gradients at and beside Pu. In our tests it moved some heavy elements' by next to nothing, and Bi's in Bi₂Se₃ by over half.", "The gradients are those of the magnetic state, whose order, uneven filling of the orbitals or slight distortion can give a site a gradient or an asymmetry that the structure's symmetry forbids. Where it makes a site's atoms differ, the largest is given. An NQR line leaves out the hyperfine field of that order, which would split it.", "The remaining notes are on the crystal's structure and ground state.", "In our tests on oxides, the gap in r²SCAN with a U missed measured ones by 0.5 eV on average, and was about as often too wide as too narrow.", "r²SCAN+U can choose the wrong magnetic order, or give one to a crystal that really has none."], "caution": "Some of these results are doubtful; see the notes after them.", "structure": {"cell": {"a": 5.724, "b": 5.809, "c": 10.041, "beta": 125.36}, "sites": [["Sr", "4e", 0.2428, 0.0328, 0.7503], ["Pu", "2a", 0, 0, 0], ["V", "2d", 0.5, 0, 0.5], ["O", "4e", 0.2034, 0.1922, 0.4642], ["O", "4e", 0.2591, 0.7269, 0.4618], ["O", "4e", 0.3328, 0.0155, 0.2626]], "relaxed_in": "r²SCAN+U (U = 1 eV on Pu and 1 eV on V)", "starting_structure": "a calculated one from the Alexandria database"}, "values": {"sites": {"Sr": {"Vzz_1e21_V_per_m2": -4.64, "asymmetry": 0.31, "isotope": "87Sr", "quadrupole_coupling_size_MHz": 34.2, "highest_NQR_line_MHz": 5.66}, "Pu": {"Vzz_1e21_V_per_m2": null}, "V": {"Vzz_1e21_V_per_m2": 4.99, "asymmetry": 0.1, "Vzz_axis": "at 12° to its shortest bond (to O)", "isotope": "51V", "quadrupole_coupling_size_MHz": 6.27, "highest_NQR_line_MHz": 1.34}, "O1": {"Vzz_1e21_V_per_m2": 1.53, "asymmetry": 0.82, "isotope": "17O", "quadrupole_coupling_size_MHz": 0.945, "highest_NQR_line_MHz": 0.258}, "O2": {"Vzz_1e21_V_per_m2": 2.03, "asymmetry": 0.67, "isotope": "17O", "quadrupole_coupling_size_MHz": 1.26, "highest_NQR_line_MHz": 0.351}, "O3": {"Vzz_1e21_V_per_m2": 2.16, "asymmetry": 0.66, "isotope": "17O", "quadrupole_coupling_size_MHz": 1.34, "highest_NQR_line_MHz": 0.375}}}, "ground_state": {"method": "r²SCAN+U", "program": "dft", "energy_above_hull_meV_per_atom": 72, "magnetic_order": "ferromagnetic"}, "notes_on_the_results": {"notes": ["In 10²¹ V/m², Vzz comes out as +16.2 (asymmetry 0.36) at Pu. That isn't given as a value, since the f shell may be partly filled, and this calculation can't be relied on for which of its orbitals are filled.", "Among the atoms of V, Vzz lies along 2 different directions.", "By Löwdin's projections, V's d orbitals hold 3.13 electrons, and dxy + dx²−y² − (dxz + dyz)/2 − dz² is +0.57, with z along the axis of Vzz. These counts move charge from anions to cations, so they compare only between sites with like neighbours, and to about 0.03 electron. A positive imbalance makes Vzz more positive, but uneven p orbitals, which aren't counted, often outweigh it.", "Where the asymmetry is near 1, Vzz's sign and axis say little.", "The remaining notes are on the crystal's structure and ground state.", "The ground state's moments on plutonium are the spins alone, without the orbital moments that spin–orbit coupling brings. The real moments on plutonium, and their order, may be quite different, or they may vanish.", "The gap depends on the magnetic order: on the k-points of the final runs in r²SCAN+U, an order with opposed spins at +10.4 meV per Pu or V atom has a gap about 0.3 eV wider than the given order's.", "The electrons with a U may settle in several states, and this is the lowest that a search found in this cell."]}, "run_times": {"this_property": ["r²SCAN+U single point with electric field gradients (20 atoms, 192 k-points, spin-polarised): 94 s on 16 vCPUs (Intel Xeon).", "r²SCAN+U single point (20 atoms, 192 k-points, spin-polarised): 97 s on 16 vCPUs (Intel Xeon).", "Together these used 51 vCPU-minutes."]}}